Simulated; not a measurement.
{"formula": "TmRuGe", "space_group": "Pnma", "property": "phonon-limited electrical resistivity", "method": {"name": "Harmonic phonons and their coupling to the electrons by linear response in r²SCAN, without spin–orbit coupling, and then the Boltzmann equation, whose result our own script scales to the converged plasma energy", "program": "our DFT code", "known_error": "In our tests it gave 0.35 to 1.6 times the measured resistivities of 37 compounds, and typically 0.85 times, but no crystal in those tests has 4f moments."}, "notes": ["The mesh of phonons stands for a supercell 11 Å wide. The electrons' smearing of 0.4 eV, with which the phonons were calculated, can hide a weak charge-density wave. For the sums over the Fermi surface, the phonons and their coupling were interpolated onto a much denser mesh.", "The resistivity that is given without an axis is the inverse of the conductivity's mean over directions, the mean free path is a mean too, and the plasma energy a root mean square.", "The mean free path isn't scaled to the converged plasma energy, and its convergence with the mesh for the Fermi surface wasn't checked. With an eighth of the points on the mesh for the Fermi surface, the resistivity comes out within 1%, and the wire's differs by under 1%. The full mesh's density of states is within 3% of the converged one. The phonons' own mesh wasn't refined. At q = (0, 0, 0.5), q = (0, 0.5, 0.5), q = (0.5, 0, 0.5) and q = (0.5, 0.5, 0.5) in the reciprocal axes of the cell that is given, where a distortion would double the primitive cell, the phonons are merely interpolated, so an instability there could be missed.", "The 4f moments of Tm, which would scatter the carriers too, are left out.", "In our tests on 20 superconductors, λ in r²SCAN was typically 1.5 times the value inferred from experiment.", "The remaining notes are on the crystal's structure and ground state.", "Tm is calculated as trivalent, with its 4f electrons held in the core, so their moment and levels are left out. Its PAW file is pslibrary's, regenerated with an added f projector that was set by agreement with VASP."], "caution": "Some of these results are doubtful; see the notes after them.", "structure": {"cell": {"a": 6.928, "b": 4.362, "c": 7.151}, "sites": [["Tm", "4c", 0.013, 0.25, 0.1928], ["Ru", "4c", 0.3448, 0.25, 0.9376], ["Ge", "4c", 0.2044, 0.25, 0.6069]], "relaxed_in": "r²SCAN", "starting_structure": "a calculated one from the Materials Project"}, "values": {"resistivity_300K_microohm_cm": 68, "resistivity_by_axis_300K_microohm_cm": {"a": 140, "b": 45, "c": 70}, "resistivity_rise_300K_percent_per_K": 0.35, "resistivity_77K_microohm_cm": 12, "resistivity_of_8nm_wire_along_best_of_three_axes_300K_microohm_cm": 53, "current_weighted_mean_free_path_300K_nm": 2.5, "drude_lifetime_300K_fs": 7.0, "electronic_thermal_conductivity_by_wiedemann_franz_300K_W_per_m_K": 11, "plasma_energy_eV": 3.2, "plasma_energy_by_axis_eV": {"a": 2.3, "b": 3.9, "c": 3.2}, "root_mean_square_fermi_speed_1e6_m_per_s": 0.3, "states_of_both_spins_at_fermi_level_per_eV_per_atom": 0.8, "electron_phonon_coupling_lambda": 0.6, "transport_electron_phonon_coupling": 0.61, "phonon_energy_below_which_half_of_the_transport_coupling_lies_meV": 13, "phonon_energy_below_which_half_of_the_resistivity_at_77K_lies_meV": 12}, "ground_state": {"method": "r²SCAN", "program": "our DFT code", "energy_above_hull_meV_per_atom": 0, "magnetic_order_without_4f_moments": "none"}, "notes_on_the_results": {"notes": ["The density of states is averaged over much less than 0.1 eV, and a mean over that range differs from it.", "In μΩ cm, the resistivity is 1207 times the transport coupling, λ_tr, over the square of the plasma energy in eV, times 0.97 for how fully 300 K excites the phonons, and times 0.99 for the rest: the current favours the states that scatter least, and the bands change within kT of the Fermi level. The rise with temperature and the value at 77 K are by Ziman's formula, which at 77 K lay 10 to 80% above the full Boltzmann equation in our tests.", "The mean free path is so short that a real crystal's resistivity would begin to saturate, below the value given. The wire is a square one along b, the best of three directions at right angles, whose walls scatter every electron diffusely. Wires in other directions may differ: in our two tests on cubic metals, they gave up to 7% more in NiAl, and about twice as much in ReO₃.", "The remaining notes are on the crystal's structure and ground state.", "Learned potentials relaxed some other structures of this formula and put them higher, and DFT didn't calculate them, so one may still be lower."]}, "run_times": {"this_property": ["Our DFT code, r²SCAN single point, 2 runs (12 atoms): 12 s (48 k-points) and 57 s (400 k-points) on 4 vCPUs (Intel Xeon).", "Our DFT code, r²SCAN relaxation (12 atoms, 180 k-points, 3 steps): 30 s on 16 vCPUs (Intel Xeon).", "Our DFT code, r²SCAN DFPT electron–phonon coupling with its ground state, Boltzmann resistivity and Eliashberg equations (12 atoms, 216 k-points, 8-point q-mesh, 4,096-point fine k- and q-mesh): 97 min on 60 vCPUs (Intel Xeon).", "Together these used 97 vCPU-hours."]}}